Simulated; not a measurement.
{"formula": "MgCo2Ga3", "space_group": "Cmcm", "property": "magnetic ground state among collinear orders", "method": {"name": "r²SCAN", "program": "dft", "known_error": "On metals of V to Ni other than oxides and halides in our tests, it told rightly whether a magnet has a net moment or is an antiferromagnet in 82 of 96, made strong magnets' net moments 14% too large on average, and gave moments to 13 of 22 that have no magnetic order. Its competing phases and elements may have used any of our builds. Put on one zero, their energies agreed within 0.13 meV per atom in nine of ten, but about one magnetic run in fifty ended in another state."}, "notes": ["The moments are spins alone, and a site's is that within a sphere whose radius is about 0.4 of its atom's shortest bond.", "r²SCAN puts the magnetic metals Cr, Fe and Co too low in energy beside many of their compounds, so one that has been made can seem unstable, most of all where that element is among its competing phases.", "Plain r²SCAN's moments in the antiferromagnetic metals that we tested were about right where the measured ones are large, but 1 to 2 μB too high where those are about 2 μB or less. Plain r²SCAN also gives moments, small or large, to many metals that have no magnetic order."], "caution": "Some of these results are doubtful; see the notes after them.", "values": {"magnetic_order": "antiferromagnetic", "kind_of_order_is_decided_in_this_method": true, "net_moment_μB_per_formula_unit": 0.0, "site_moments_μB": {"Co": [0.96, -0.96]}, "list_of_orders": [{"order": "the ground state's order (spins opposed in all of the Co–Co pairs at 2.64 Å)", "energy_meV_per_magnetic_atom": -22}, {"order": "no moments", "energy_meV_per_magnetic_atom": 0}]}, "structure": {"cell": {"a": 8.635, "b": 8.044, "c": 5.291}, "sites": [["Mg", "4c", 0, 0.0549, 0.25], ["Co", "8e", 0.2668, 0, 0], ["Ga", "4c", 0, 0.4907, 0.25], ["Ga", "8g", 0.2218, 0.7561, 0.25]], "relaxed_in": "r²SCAN", "starting_structure": "a guess, made by putting other elements into another crystal's structure, and relaxing or resizing it with learned potentials"}, "ground_state": {"method": "r²SCAN", "program": "dft", "energy_above_hull_meV_per_atom": 42}, "notes_on_the_results": {"notes": ["By their coarse meshes of k-points, the list's energies can be several meV off.", "Spins are opposed in all of the Co–Co pairs at 2.65 Å. The spins form alternating (111) layers, 2.0 Å apart.", "This is the lowest state found from 19 collinear starts. The list's distances and energies, per Co, are from rougher runs with fewer k-points, on the structure relaxed from parallel spins. With the two compared states relaxed and with the full k-points, this state lies 24 meV per Co below the state without moments."]}}